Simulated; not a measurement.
{"formula": "Ba2Sr6IrPd", "space_group": "Fm-3m", "property": "electric field gradients and quadrupole couplings", "method": {"name": "r²SCAN", "program": "dft", "known_error": "In our tests on 74 crystals, none a known magnet or with a U, 83 quadrupole couplings lay typically 10% from the measured ones, but small ones can be far off, and in four salts with nearly degenerate d orbitals Fe's Mössbauer splittings were mostly 1.6 to 3 times too large."}, "notes": ["The gradients are for atoms at rest. Vzz is the tensor's principal value of largest size. A coupling is the size of eQVzz/h, for the isotope's tabulated quadrupole moment Q (Stone, IAEA, INDC(NDS)-0833, 2021).", "Spin–orbit coupling is left out, which can move the gradients at and beside Ir. In our tests it moved some heavy elements' by next to nothing, and Bi's in Bi₂Se₃ by over half."], "caution": "Some of these results are doubtful; see the notes after them.", "values": {"sites": {"Ba": {"Vzz_1e21_V_per_m2": 0.0}, "Sr": {"Vzz_1e21_V_per_m2": -8.39, "asymmetry": 0.0, "Vzz_axis": "along ⟨100⟩ (along its bonds to Ir and Pd)", "isotope": "87Sr", "quadrupole_coupling_size_MHz": 61.9, "highest_NQR_line_MHz": 10.3}, "Ir": {"Vzz_1e21_V_per_m2": 0.0}, "Pd": {"Vzz_1e21_V_per_m2": 0.0}}}, "structure": {"cell": {"a": 12.201}, "sites": [["Ba", "8c", 0.25, 0.25, 0.25], ["Sr", "24e", 0.2445, 0, 0], ["Ir", "4a", 0, 0, 0], ["Pd", "4b", 0.5, 0.5, 0.5]], "relaxed_in": "r²SCAN", "starting_structure": "a calculated one from the Alexandria database"}, "ground_state": {"method": "r²SCAN", "program": "dft", "energy_above_hull_meV_per_atom": 58, "magnetic_order": "ferromagnetic", "kind_of_order_is_decided_in_this_method": false}, "notes_on_the_results": {"notes": ["The run for the nuclei lost most of the crystal's weak moments, so its values aren't those of the magnetic state.", "Among the atoms of Sr, Vzz lies along 3 different directions.", "The remaining notes are on the crystal's structure and ground state.", "The magnetic order is undecided, since a rougher run with opposed spins, which are slight within the atomic spheres, ended near or below parallel spins and wasn't followed up. DFT often gives a metal weak moments that the real one lacks, so this one's may not be real."]}, "run_times": {"this_property": ["r²SCAN single point with electric field gradients, 2 runs (10 atoms, spin-polarised): 30 s (432 k-points) and 42 s (1,024 k-points) on 16 vCPUs (AMD EPYC)."]}}